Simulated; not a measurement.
{"formula": "Zn3P2", "space_group": "P4_2/nmc", "property": "relaxed structure and ground state", "method": {"name": "r²SCAN+D4", "program": "dft", "in_general": "The crystal is relaxed with density functional theory in a plane-wave PAW code, using r²SCAN+D4, with spin. That is r²SCAN, a meta-GGA functional, with the D4 correction for dispersion forces. DFT starts from a learned potential's guess (PET-MAD or PET-OMat) where that lies near the starting structure, and from the starting structure too where the guess goes far. A few collinear magnetic orders are tried wherever a moment survives, and the relaxation keeps the starting symmetry unless such an order lowers it. All this is at 0 K, for perfectly ordered crystals, without zero-point energy, spin–orbit coupling or a Hubbard U. D4 adds an attraction between pairs of atoms, whose strength goes by their elements, their numbers of neighbours and their estimated charges, and a term for triples. For many elements the pairs' strength can change abruptly with the number of neighbours, which put steps of up to 40 meV per atom in the energies of their measured crystals as we scaled the cells. Such steps turned up with Be, Na, Mg, K, Ca, Cr, Mn, Fe, Co, Ni, Rb, Sr, Tc, Ru, Pd, In, Sn, Cs, Ba, Eu, Re, Os, Tl and Pb, though seldom with some of them. Smaller ones, of up to about 7 meV per atom, also turned up with some of the other elements, most often Mo and W."}, "structure": {"origin_choice": 2, "cell": {"a": 7.995, "c": 11.284}, "sites": [["Zn", "8g", 0.25, 0.0321, 0.1347], ["Zn", "8g", 0.25, 0.5028, 0.3964], ["Zn", "8g", 0.25, 0.5325, 0.8574], ["P", "4c", 0.75, 0.25, 0.0028], ["P", "4d", 0.25, 0.25, 0.4957], ["P", "8f", 0.0035, 0.9965, 0.25]], "relaxed_in": "r²SCAN+D4", "starting_structure": "a measured one from the Crystallography Open Database", "before_relaxation": {"space_group": "P4_2/nmc", "origin_choice": 2, "cell": {"a": 8.078, "c": 11.397}, "sites": [["Zn", "8g", 0.25, 0.0325, 0.1334], ["Zn", "8g", 0.25, 0.5033, 0.3962], ["Zn", "8g", 0.25, 0.5324, 0.8568], ["P", "4c", 0.75, 0.25, 0.0029], ["P", "4d", 0.25, 0.25, 0.4943], ["P", "8f", 0.0043, 0.9957, 0.25]]}}, "values": {"volume_Å3_per_atom": 18.03, "density_g_per_cm3": 4.75, "formation_energy_eV_per_atom": -0.271, "band_gap_eV": 0.68, "least_direct_gap_eV": 0.68, "magnetic_order": "none"}, "measured": ["Measured at an unlisted temperature: a = 8.078 Å and c = 11.397 Å (Zhurnal Strukturnoi Khimii 45, 889, 2004; COD 1539991). The relaxed volume is 3.0% smaller. In the measured cell, the relaxed fractional coordinates put every atom within 0.02 Å of its measured place."], "notes_on_the_results": {"notes": ["Relaxed Zn₃P₂: space group P4_2/nmc, 40 atoms in the primitive cell, 18.03 Å³ per atom, 4.75 g/cm³", "Neighbours: Zn1 has 4 P (1 at 2.34, 2 at 2.38 and 1 at 2.74 Å) and 3 Zn (1 at 2.97 and 2 at 3.02 Å) [ZnP₄ tetrahedron, uneven bonds, angles 102 to 117°]. Zn2 has 4 P (2 at 2.31 and 2 at 2.57 Å) and 5 Zn (1 at 2.97, 2 at 3.02 and 2 at 3.06 Å) [ZnP₄ tetrahedron, uneven bonds, angles 100 to 120°]. Zn3 has 4 P (1 at 2.35, 2 at 2.38 and 1 at 2.75 Å) [ZnP₄ tetrahedron, uneven bonds, angles 101 to 117°]. P1 has 6 Zn (2 at 2.31, 2 at 2.35 and 2 at 2.74 Å). P2 has 6 Zn (2 at 2.31, 2 at 2.34 and 2 at 2.75 Å). P3 has 6 Zn (4 at 2.38 and 2 at 2.57 Å).", "Formation energy: −0.271 eV per atom, from hcp Zn (space group P6_3/mmc) and black P (space group Cmce; measured enthalpies usually start from red P or else from white P, which lies higher).", "Magnetism: no moments survive from a start with parallel spins.", "Band gap (r²SCAN+D4): 0.68 eV, direct, at Γ."]}, "run_times": {"this_calculation": ["The learned potential PET-MAD, first guess at the structure, which DFT may not use (40 atoms): 10 s on 4 vCPUs (AMD EPYC).", "r²SCAN+D4 single point, 2 runs (40 atoms): 16 s (64 k-points) and 30 s (18 k-points, spin-polarised) on 16 vCPUs (AMD EPYC).", "r²SCAN+D4 relaxation (40 atoms, 36 k-points, 5 steps): 42 s on 16 vCPUs (AMD EPYC).", "r²SCAN+D4 single point with band energies, 2 runs (40 atoms, 36 k-points): 12 s (bands at 4 k-points) and 23 s (bands at 42 k-points) on 16 vCPUs (AMD EPYC).", "Together these used 33 vCPU-minutes."]}}